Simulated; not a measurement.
{"formula": "TaMoN", "space_group": "P4/nmm", "property": "dilute substitutional solute", "of": {"solute": "B", "on_the_site_of": "N"}, "method": {"name": "r²SCAN supercell, relaxed in a fixed cell and corrected for its strain", "program": "dft", "known_error": "In pure non-magnetic metals, plain r²SCAN missed 22 measured heats of solution by 0.13 eV on average and up to 0.5, 32 changes of volume by 0.6 Å³ and up to 3.8, with transition metals' the worst, and 18 bindings with a vacancy by 0.07 eV and up to 0.2, and all three heats at saturation were 0.3 to 0.7 eV too high; no compound was checked."}, "notes": ["One atom of B took the place of one of N in a supercell of 60 atoms that repeats every 9.7 Å, and the atoms were relaxed in the fixed cell.", "The values leave out spin–orbit coupling."], "values": {"replaces": "N", "heat_of_solution_from_its_element_eV": -0.44, "chemical_potential_of_the_replaced_atom_for_that_heat_from_its_element_eV": -2.13, "heat_of_solution_at_saturation_eV": 0.89, "change_of_volume_Å3_per_solute_atom": 3.3}, "structure": {"origin_choice": 2, "cell": {"a": 3.077, "c": 7.813}, "sites": [["Ta", "2c", 0.25, 0.25, 0.1663], ["Mo", "2c", 0.25, 0.25, 0.597], ["N", "2c", 0.25, 0.25, 0.8768]], "relaxed_in": "r²SCAN", "starting_structure": "a measured one from the Crystallography Open Database"}, "ground_state": {"method": "r²SCAN", "program": "dft", "energy_above_hull_meV_per_atom": 19, "magnetic_order": "none"}, "notes_on_the_results": {"notes": ["Its heat of solution on N is −0.44 eV, counted from α-rhombohedral B (space group R-3m), so dissolving it gives off heat. That is for the growth of the host that favours the solute most, with a chemical potential, counted from the element at 0 K, of −2.13 eV for N, in equilibrium with elemental Mo, solid TaN from the Materials Project and solid TaMo₁₅ (structure by analogy). At saturation the heat on N is 0.89 eV, with chemical potentials, counted from the elements at 0 K, of −1.05 eV for B and −1.85 eV for N, in equilibrium with elemental Mo, solid TaN from the Materials Project and solid Ta₂MoB₂ (structure by analogy). That heat depends on how stable solid Ta₂MoB₂ really is, for which only a predicted structure was used. The higher the heat at saturation, the less dissolves there. The other elements' sites weren't calculated, and may be cheaper.", "Relaxing moves the nearest atoms: 1 Mo by 0.07 Å outwards; 5 Ta by 0.03 Å inwards on average. The B ends 0.05 Å off the site, and as nearest neighbours has 5 Ta at 2.18 to 2.24 Å and 1 Mo at 2.21 Å. By the cell's stress and the host's bulk modulus, each atom of B would swell the crystal by 3.3 Å³, or 27% of a mean atom's volume. This state has no moments, and no run started with one on the solute.", "No site between the atoms was calculated. The cell was relaxed again after the B had been pushed 0.3 Å off its place, so that no symmetry could hold it. That gained no more than 0.02 eV. A lower form may still have been missed. Zero-point motion and the entropy of vibrations are left out."]}, "run_times": {"this_property": ["Choice of a supercell: 3 s on 16 vCPUs (AMD EPYC).", "r²SCAN single point (6 atoms, 2,000 k-points): 20 s on 4 vCPUs (Intel Xeon 6975P-C).", "r²SCAN single point, 2 runs (6 atoms, 2,000 k-points): 19 to 21 s each on 4 vCPUs (AMD EPYC).", "r²SCAN single point, 2 runs (60 atoms): 43 s (3×3×3 k-mesh, spin-polarised) and 75 s (200 k-points) on 16 vCPUs (AMD EPYC).", "r²SCAN relaxation in a fixed cell, 3 runs (60 atoms, 3×3×3 k-mesh): from 27 s (4 steps) to 87 s (6 steps) on 16 vCPUs (AMD EPYC), summing to 2.5 min.", "Together these used 75 vCPU-minutes.", "Its runs, timed or not, include those on the perfect crystal, but not any shared ones behind its elements' energies and its competing phases."]}}